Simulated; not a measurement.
{"formula": "La3Pd3Sb4", "space_group": "I-43d", "property": "band gap", "method": {"name": "HSE06, without phonons or spin–orbit coupling", "program": "dft", "known_error": "In our tests HSE06 closed several narrow gaps, of up to 0.3 eV, and an optical one of 0.75 eV. A zero can also be false where the real crystal has a lower symmetry."}, "values": {"band_gap_eV": 0.0, "band_gap_with_spin_orbit_eV": null}, "structure": {"cell": {"a": 9.995}, "sites": [["La", "12a", 0.375, 0, 0.25], ["Pd", "12b", 0.875, 0, 0.25], ["Sb", "16c", 0.0806, 0.0806, 0.0806]], "relaxed_in": "r²SCAN+rVV10", "starting_structure": "a calculated one from the Alexandria database"}, "ground_state": {"method": "r²SCAN+rVV10", "program": "dft", "energy_above_hull_meV_per_atom": 36, "band_gap_eV": 0.0, "band_gap_with_spin_orbit_eV": 0.0, "magnetic_order": "none"}, "notes_on_the_results": {"notes": ["HSE06 with spin–orbit coupling wasn't run, since so plain a metal would have no gap with it either."]}, "run_times": {"this_property": ["HSE06 single point with band energies (20 atoms, 32 k-points, bands at 3 k-points): 86 s on 16 vCPUs (AMD EPYC)."]}}